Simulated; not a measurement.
{"material": "amorphous Y₂O₃", "defect": "Zn in place of Y", "method": "These results are calculated by density functional theory, in the hybrid HSE06 unless a key names another functional. The film is modelled by 6 periodic cells, with no surface, which were chosen from 12 for a low energy and a wide gap. First the learned potential PET-MAD-S 1.6 quenched them from the melt at about 600 K/ps, with springs to keep hot anions from pairing. r²SCAN then aged each by keeping whichever of over 100 local disturbances lowered it, and r²SCAN+rVV10 relaxed it to zero stress. Plain r²SCAN then relaxed its atoms once more. Each site is a random Y atom of a cell. The film only relaxes about the defect, and isn't melted or annealed with it, so an impurity that was there during growth may be bonded otherwise. Our plane-wave PAW DFT code relaxed each charge at fixed volume and spin, first in r²SCAN (500 eV) from distorted starts and from the neighbouring charges' structures, and then in HSE06 (450 eV) from the best of those, at the k-point (¼, ¼, ¼), with Γ too for the band edges. Spin–orbit coupling and zero-point motion are left out. Charged cells have Kumagai and Oba's correction, and vertical levels that of Gake et al., both in our own code, with the film's dielectric constants from perturbation theory in r²SCAN, at Γ in one to three of its cells.", "known_error": "In our tests, mostly on vacancies, H and main-group guests in oxides and nitrides, a site's thermodynamic level in HSE06 moved by 0.05 eV in VASP at the same structures (root mean square), by 0.2 in a cell four times as large, and by 0.2 with 60% more starts, which moved a mean of six sites by 0.1. Most hardly moved, and a few by 1 eV or more. Those starts moved HSE06's vertical levels by 0.4 eV, and formation energies in both HSE06 and r²SCAN by 0.2, apart from two sites in Si₃N₄. Where we compared them, HSE06's gaps of such cells lay from about 1.5 eV under measured ones (SiO₂ and AlN) to about 1 over (Nb₂O₅), so whether a level near an edge is in a real film's gap isn't settled.", "check_against_measurements": "In HSE06, eleven vertical levels in amorphous oxides were 0.9 eV from measured absorption, photoemission and detrapping energies (root mean square), which misses our bar of 0.6, though an absorption also has the attraction that these leave out. The error in a change was 1.2 eV, against 2.1 for predicting none. HSE06's thermodynamic levels in two silicate glasses failed against redox potentials in melts: under 80% of pairs were in order, and changes were worse than predicting none. A melt compensates each charge and these cells don't, and the errors follow the defect's charge, by about 1 eV for each unit.", "definitions": "A level is the Fermi level at which two relaxed charges are equal in energy, whatever barrier lies between them. A vertical level keeps the atoms of its first charge, and has no attraction between electron and hole. Each method's edges are its own highest filled and lowest empty levels of the same cell with nothing added. They can be tail states, and they and the film's own traps can lie on the miscoordinated atoms that a fast quench leaves. U is the level at which a charge gains an electron less that at which it loses one. It is given only at sites where every carrier is on or beside the defect, and the spin on the Zn changes in both steps with no bond between anions made or broken, so its mean needn't be the difference of the mean levels. A carrier counts as spread if under about half of it lies in a sphere of 15 atoms' volume. So small a cell can't hold a shallow, hydrogen-like state. A state with no unpaired electron is spin-restricted. Each method has its own state of each charge, which is the lowest that it found, except that one with a spread carrier has to be 0.7 eV lower to count, and one with a carrier trapped elsewhere 0.5 eV. Charges that weren't tried can be lower, as the film itself can trap further carriers. A bond is any contact within 0.45 Å of the covalent radii's sum that no third atom bridges at over 80°. Formation energies have the Fermi level at the method's own valence edge, and exchange atoms with hcp Zn and hcp Y. They leave out what the glass itself gained, where undoing the defect shows a gain. If the Zn held all the change, its formal valence would be the charge plus 3. An atom's spin or share is that in its Voronoi cell.", "charges_tried": ["0", "−1"], "site": "6 of 6", "place_angstrom": [10.21, 3.65, 1.7], "bonds_of_the_Y_that_was_there_in_r2scan": "O at 2.12, O at 2.20, O at 2.32, O at 2.35, O at 2.46, O at 2.52 Å", "the_host_cells_atoms_by_number_of_bonds_in_r2scan": {"O": {"3": 6, "4": 49, "5": 8}, "Y": {"5": 8, "6": 24, "7": 10}}, "structure_before_relaxing_made_from_the_r2scan_host": {"lattice_angstrom": [[11.605, -0.215, 0.183], [-0.215, 11.305, 0.391], [0.176, 0.379, 11.772]], "positions_angstrom": {"O1": [-0.41, 0.93, 12.12], "O2": [6.47, 3.55, 2.12], "O3": [4.42, 1.13, 8.62], "O4": [11.68, 0.71, 3.46], "O5": [8.88, 2.9, -0.3], "O6": [1.23, 11.81, 10.19], "O7": [3.0, 3.74, 3.3], "O8": [2.15, 9.4, 5.01], "O9": [9.16, 2.16, 5.66], "O10": [8.47, 10.74, 4.76], "O11": [7.64, 7.24, 1.96], "O12": [4.98, 7.55, 0.39], "O13": [8.04, 4.28, 8.83], "O14": [4.86, 3.92, 7.53], "O15": [8.66, 6.51, 5.47], "O16": [3.49, 5.86, 12.77], "O17": [0.85, 2.41, 6.83], "O18": [4.83, 4.09, 11.11], "O19": [11.3, 9.47, 8.98], "O20": [5.01, 6.1, 3.46], "O21": [5.11, 1.3, 1.24], "O22": [7.23, 9.46, 10.69], "O23": [4.6, -0.33, 10.94], "O24": [2.34, 4.78, 6.67], "O25": [6.36, 1.34, 4.34], "O26": [8.98, 1.95, 2.37], "O27": [11.36, -3.45, 5.2], "O28": [9.47, 0.13, 8.79], "O29": [1.27, 5.85, 9.19], "O30": [10.18, 9.02, 3.08], "O31": [7.47, 10.83, 1.96], "O32": [4.38, 6.94, 6.11], "O33": [2.37, 1.24, 0.44], "O34": [9.74, 6.92, 9.36], "O35": [5.02, 9.41, 8.68], "O36": [10.98, -0.19, 6.25], "O37": [11.0, 2.53, 9.35], "O38": [3.23, 0.76, 3.18], "O39": [2.44, 7.26, 3.02], "O40": [6.64, 6.77, 8.23], "O41": [6.85, 1.7, 10.5], "O42": [1.17, 6.44, 0.11], "O43": [11.4, 6.46, 3.01], "O44": [8.24, 9.14, 7.31], "O45": [4.02, 2.17, 5.59], "O46": [4.13, 6.34, 9.62], "O47": [10.5, 8.8, 11.59], "O48": [11.62, 3.65, 3.72], "O49": [10.12, 5.8, 12.34], "O50": [1.66, 9.56, 1.69], "O51": [8.98, 4.79, 3.36], "O52": [2.45, 3.23, 9.67], "O53": [2.2, -0.04, 7.03], "O54": [4.93, 9.97, 5.59], "O55": [4.92, 9.47, 2.63], "O56": [7.24, 1.13, 7.72], "O57": [1.97, 8.42, 8.15], "O58": [10.48, 4.89, 6.88], "O59": [6.31, 4.12, 5.04], "O60": [6.84, 8.33, 4.67], "O61": [0.95, 3.95, 12.55], "O62": [1.82, 8.77, -0.97], "O63": [6.85, 6.02, 11.0], "Y64": [6.01, 2.39, 6.48], "Y65": [12.11, 10.28, 11.99], "Y66": [0.63, 9.45, 6.77], "Y67": [9.24, 9.2, 9.6], "Y68": [9.89, -0.1, 2.38], "Y69": [11.25, 1.9, 5.21], "Y70": [2.97, 6.59, 7.81], "Y71": [7.95, 2.93, 3.99], "Y72": [4.27, 2.02, 10.8], "Y73": [4.12, 8.07, 4.18], "Y74": [6.04, 11.23, 9.72], "Y75": [6.54, 8.94, 1.12], "Y76": [1.57, 5.32, 2.31], "Y77": [12.02, 4.1, 8.07], "Y78": [7.13, 6.16, 3.88], "Y79": [2.92, 10.37, 9.27], "Y80": [4.12, 4.8, 5.22], "Y81": [8.73, 6.05, 7.61], "Y82": [3.48, 10.9, 1.71], "Y83": [4.79, 2.4, 3.14], "Y84": [0.05, 0.7, 8.11], "Y85": [0.46, 7.74, 9.99], "Y86": [3.21, 11.25, 5.59], "Y87": [0.73, 8.62, 3.51], "Y88": [3.0, 2.51, 7.56], "Y89": [2.8, 7.74, 0.74], "Y90": [7.24, 1.73, 0.84], "Y91": [6.44, 10.56, 4.01], "Y92": [8.85, 5.36, 10.76], "Y93": [1.61, 2.08, 2.36], "Y94": [0.57, 1.98, -0.86], "Y95": [9.12, 8.68, 5.16], "Y96": [5.59, 5.66, 12.82], "Y97": [9.82, 7.26, 1.63], "Y98": [5.84, 4.81, 9.26], "Y99": [2.65, 5.15, 10.88], "Y100": [10.55, 5.49, 4.78], "Y101": [6.04, 8.44, 6.84], "Y102": [8.75, 2.23, 9.43], "Y103": [8.59, 11.41, 6.92], "Y104": [5.78, 7.83, 10.08], "Zn105": [10.21, 3.65, 1.7]}}, "gap_in_hse06_ev": 5.1, "gap_in_r2scan_ev": 4.08, "levels": [{"charges": "0/−1", "above_valence_edge_in_hse06_ev": 1.15, "below_conduction_edge_in_hse06_ev": 3.95, "above_valence_edge_in_r2scan_ev": 0.44, "notes_on_hse06": ["Here a carrier lies mainly on the film's atoms beyond the defect's first neighbours at charge 0, in a trap that the film has anyway or that the defect made."]}], "states_in_hse06": [{"charge": "0", "unpaired_electrons": 1, "carriers": "some trapped elsewhere in the film", "lowest_of_the_charges_tried_at_fermi_levels": "below 1.15 eV", "formation_energy_in_r2scan_ev": 6.94, "bonds_of_the_added_Zn": "O at 1.94, O at 1.97, O at 2.04, O at 2.21 Å", "atoms_with_most_spin": [{"atom": "O42", "spin": 0.65, "from_the_added_atom_angstrom": 3.8, "bonds": "Y at 2.25, Y at 2.33, Y at 2.37, Y at 2.71 Å"}, {"atom": "O16", "spin": 0.33, "from_the_added_atom_angstrom": 5.0, "bonds": "Y at 2.20, Y at 2.22, Y at 2.27, Y at 2.30 Å"}], "other_minima": [{"uncorrected_energy_over_this_in_hse06_ev": 0.56, "unpaired_electrons": 1}], "unpaired_electrons_tried_in_either_method": [1], "starts": {"HSE06": 3, "r²SCAN": 9}, "largest_force_ev_per_angstrom": 0.023, "relaxed_positions_of_atoms_that_moved_over_0.15_angstrom": {"O3": [4.33, 1.04, 8.72], "O5": [8.83, 2.82, -0.45], "O6": [1.17, 11.68, 10.25], "O14": [5.0, 3.79, 7.56], "O15": [8.62, 6.6, 5.6], "O16": [3.33, 5.88, 12.7], "O25": [6.48, 1.4, 4.19], "O26": [9.12, 2.06, 2.18], "O42": [1.27, 6.24, 0.26], "O47": [10.51, 8.61, 11.6], "O48": [11.81, 3.77, 4.06], "O49": [10.16, 5.61, 12.41], "O51": [8.9, 5.05, 3.47], "O61": [0.78, 3.81, 12.62], "O62": [1.76, 8.62, -0.94], "Y64": [6.17, 2.45, 6.3], "Y65": [12.02, 10.14, 12.03], "Y71": [8.07, 3.08, 3.75], "Y76": [1.41, 5.26, 2.37], "Y85": [0.39, 7.76, 9.81], "Y97": [9.76, 7.07, 1.7], "Y99": [2.71, 5.07, 10.75], "Zn105": [10.18, 3.39, 1.2]}}, {"charge": "−1", "unpaired_electrons": 0, "lowest_of_the_charges_tried_at_fermi_levels": "above 1.15 eV", "formation_energy_in_r2scan_ev": 7.37, "correction_included_in_hse06_ev": 0.22, "bonds_of_the_added_Zn": "O at 1.93, O at 1.96, O at 2.07, O at 2.17 Å", "unpaired_electrons_tried_in_either_method": [0], "starts": {"HSE06": 1, "r²SCAN": 7}, "largest_force_ev_per_angstrom": 0.041, "relaxed_positions_of_atoms_that_moved_over_0.15_angstrom": {"O5": [8.84, 2.82, -0.44], "O14": [4.98, 3.81, 7.57], "O15": [8.63, 6.62, 5.61], "O25": [6.46, 1.4, 4.21], "O26": [9.12, 2.05, 2.19], "O48": [11.8, 3.78, 4.02], "O49": [10.05, 5.6, 12.49], "O51": [8.88, 5.03, 3.53], "O61": [0.78, 3.85, 12.6], "Y64": [6.14, 2.45, 6.32], "Y71": [8.05, 3.07, 3.77], "Y76": [1.36, 5.29, 2.23], "Y97": [9.77, 7.12, 1.68], "Zn105": [10.16, 3.38, 1.19]}}]}